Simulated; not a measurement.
{"material": "amorphous Al₀.₅Hf₀.₅O₁.₀₇N₀.₄₆ on GaN", "family": "amorphous insulators on GaN and silicon carbide", "design": {"channel": "GaN", "host": "Al", "guest": "Hf", "share": 0.5, "nitrogen": 0.3}, "what": "one periodic stack of amorphous Al₀.₅Hf₀.₅O₁.₀₇N₀.₄₆ and GaN(0001), with two interfaces", "formula": "Al24Ga120Hf24H18N144O57", "method": "Quenched from the melt with the learned potential PET-MAD, and partly relaxed in r²SCAN with the channel's inner planes held. The barriers use this stack's line-up, HSE06 edges for the channel, and dielectric-dependent PBE0 edges for the vibrating glass. The channel is two mirrored halves, whose backs are capped with hydrogen and face each other across a gap.", "check_against_measurements": {"summary": "Barriers for holes were compared with 18 photoemission values from three groups, mostly of simple oxides on GaN. A change of insulator within one group's values was 0.63 eV off, against 1.03 eV for predicting no change, but among the metal oxides alone it was hardly better than predicting no change. Barriers for electrons failed the same check (1.6 eV off, no better than no change), and oxynitrides, the interface's own dipole and the other properties are unchecked.", "properties": {"barrier for holes": {"bar": "missed, with an error in a change of 0.63 eV, where 0.5 was allowed and predicting no change gives 1.03", "least_change_taken_as_resolved": "0.65 eV"}}, "failed": {"barrier for electrons": "an error in a change of 1.63 eV, against a bar of 0.50 and 1.60 for predicting no change"}}, "known_limit": "Against 12 measured cases on GaN and SiC, ten of this method's conduction edges were within about 0.8 eV, as often high as low. MgO's was about 3 eV too low, and that of an oxide of Al and Ti 1.5 eV too high. So a change in the barrier for electrons between insulators was no better than predicting none.", "caveats": ["By our own rule, a cell is partly crystallised if its cations' strongest Bragg peak is over half a perfect crystal's. Glassy ones have 0.15 to 0.4 of it, and some lie between.", "The hybrid's gaps of these glasses can miss those of real films by about 2 eV either way. Silica's is 9.9 eV against a measured 8.9 (Afanas'ev and Stesmans, 2000), and MgO's barriers on GaN are 2.3 eV for holes and 0.1 for electrons, against a measured 1.2 and 2.8 (Supardan and colleagues, 2019)."], "against_photoemission": "This very pair wasn't compared. In the check's Al₂O₃ on GaN, the insulator's conduction edge over the channel's valence edge is 0.13 eV above the median of 3 series of measurements (whose values span 0.8 eV), and the barrier for holes is within 0.1 eV of the median of 2 series of measurements (whose values span 0.8 eV). In the check's Al₀.₆₄Ti₀.₃₆O₁.₆₈ on GaN, the insulator's conduction edge over the channel's valence edge is 1.55 eV above one group's measured value, and the barrier for holes is 0.66 eV above one group's measured value. In the check's HfO₂ on GaN, the barrier for holes is 0.31 eV above the median of 2 series of measurements (whose values span 1.3 eV). Nitrogen moves the valence edge, and this design may miss by another amount.", "quench_ps": 14.1, "partly_crystallised": false, "strongest_bragg_peak_of_the_cations": 0.241, "barriers_ev": {"electrons": 1.869, "holes": -0.252}, "r2scan_gap_at_one_k_point_ev": 1.564, "largest_force_left_ev_angstrom": 0.1, "structure_from_learned_potential": {"lattice_angstrom": [[9.567, 5.524, 0.0], [-9.567, 5.524, 0.0], [0.0, 0.0, 45.966]], "sites_fractional": [["Ga", 0.0024, 0.5017, 0.6129], ["Ga", 0.1653, 0.8327, 0.612], ["Ga", 0.0033, 0.0063, 0.6071], ["Ga", 0.166, 0.335, 0.6102], ["Ga", 0.3268, 0.6689, 0.6097], ["Ga", 0.3342, 0.1715, 0.6113], ["Ga", 0.4989, 0.4991, 0.6092], ["Ga", 0.6653, 0.8357, 0.6026], ["Ga", 0.5012, 0.0043, 0.6115], ["Ga", 0.6678, 0.3367, 0.6116], ["Ga", 0.834, 0.6672, 0.6066], ["Ga", 0.8361, 0.1738, 0.611], ["N", 0.1634, 0.668, 0.5961], ["N", 0.3323, 0.0016, 0.5971], ["N", 0.1698, 0.1725, 0.5953], ["N", 0.333, 0.5041, 0.597], ["N", 0.4969, 0.8336, 0.5962], ["N", 0.5021, 0.3352, 0.596], ["N", 0.6644, 0.6678, 0.5957], ["N", 0.8322, 0.0042, 0.5962], ["N", 0.6678, 0.1699, 0.5968], ["N", 0.8351, 0.4994, 0.596], ["N", 0.0014, 0.8371, 0.5956], ["N", 0.0017, 0.3368, 0.5964], ["Ga", 0.1651, 0.6665, 0.554], ["Ga", 0.3327, 0.0002, 0.5547], ["Ga", 0.1686, 0.1685, 0.5533], ["Ga", 0.3328, 0.5003, 0.554], ["Ga", 0.4975, 0.8336, 0.5529], ["Ga", 0.5004, 0.3325, 0.5539], ["Ga", 0.6661, 0.6651, 0.5525], ["Ga", 0.8348, 0.0028, 0.5527], ["Ga", 0.6668, 0.1674, 0.5544], ["Ga", 0.8338, 0.4981, 0.5539], ["Ga", 0.0016, 0.8339, 0.5534], ["Ga", 0.0004, 0.3345, 0.5541], ["N", 0.0, 0.5, 0.54], ["N", 0.1667, 0.8333, 0.54], ["N", 0.0, 0.0, 0.54], ["N", 0.1667, 0.3333, 0.54], ["N", 0.3333, 0.6667, 0.54], ["N", 0.3333, 0.1667, 0.54], ["N", 0.5, 0.5, 0.54], ["N", 0.6667, 0.8333, 0.54], ["N", 0.5, 0.0, 0.54], ["N", 0.6667, 0.3333, 0.54], ["N", 0.8333, 0.6667, 0.54], ["N", 0.8333, 0.1667, 0.54], ["Ga", 0.0, 0.5, 0.4974], ["Ga", 0.1667, 0.8333, 0.4974], ["Ga", 0.0, 0.0, 0.4974], ["Ga", 0.1667, 0.3333, 0.4974], ["Ga", 0.3333, 0.6667, 0.4974], ["Ga", 0.3333, 0.1667, 0.4974], ["Ga", 0.5, 0.5, 0.4974], ["Ga", 0.6667, 0.8333, 0.4974], ["Ga", 0.5, 0.0, 0.4974], ["Ga", 0.6667, 0.3333, 0.4974], ["Ga", 0.8333, 0.6667, 0.4974], ["Ga", 0.8333, 0.1667, 0.4974], ["N", 0.1667, 0.6667, 0.4835], ["N", 0.3333, 1.0, 0.4835], ["N", 0.1667, 0.1667, 0.4835], ["N", 0.3333, 0.5, 0.4835], ["N", 0.5, 0.8333, 0.4835], ["N", 0.5, 0.3333, 0.4835], ["N", 0.6667, 0.6667, 0.4835], ["N", 0.8333, 1.0, 0.4835], ["N", 0.6667, 0.1667, 0.4835], ["N", 0.8333, 0.5, 0.4835], ["N", 0.0, 0.8333, 0.4835], ["N", 1.0, 0.3333, 0.4835], ["Ga", 0.1667, 0.6667, 0.4409], ["Ga", 0.3333, 1.0, 0.4409], ["Ga", 0.1667, 0.1667, 0.4409], ["Ga", 0.3333, 0.5, 0.4409], ["Ga", 0.5, 0.8333, 0.4409], ["Ga", 0.5, 0.3333, 0.4409], ["Ga", 0.6667, 0.6667, 0.4409], ["Ga", 0.8333, 1.0, 0.4409], ["Ga", 0.6667, 0.1667, 0.4409], ["Ga", 0.8333, 0.5, 0.4409], ["Ga", 0.0, 0.8333, 0.4409], ["Ga", 1.0, 0.3333, 0.4409], ["N", 0.0, 0.5, 0.427], ["N", 0.1667, 0.8333, 0.427], ["N", 0.0, 0.0, 0.427], ["N", 0.1667, 0.3333, 0.427], ["N", 0.3333, 0.6667, 0.427], ["N", 0.3333, 0.1667, 0.427], ["N", 0.5, 0.5, 0.427], ["N", 0.6667, 0.8333, 0.427], ["N", 0.5, 0.0, 0.427], ["N", 0.6667, 0.3333, 0.427], ["N", 0.8333, 0.6667, 0.427], ["N", 0.8333, 0.1667, 0.427], ["Ga", 0.0, 0.5, 0.3844], ["Ga", 0.1667, 0.8333, 0.3844], ["Ga", 0.0, 0.0, 0.3844], ["Ga", 0.1667, 0.3333, 0.3844], ["Ga", 0.3333, 0.6667, 0.3844], ["Ga", 0.3333, 0.1667, 0.3844], ["Ga", 0.5, 0.5, 0.3844], ["Ga", 0.6667, 0.8333, 0.3844], ["Ga", 0.5, 0.0, 0.3844], ["Ga", 0.6667, 0.3333, 0.3844], ["Ga", 0.8333, 0.6667, 0.3844], ["Ga", 0.8333, 0.1667, 0.3844], ["N", 0.1667, 0.6667, 0.3705], ["N", 0.3333, 1.0, 0.3705], ["N", 0.1667, 0.1667, 0.3705], ["N", 0.3333, 0.5, 0.3705], ["N", 0.5, 0.8333, 0.3705], ["N", 0.5, 0.3333, 0.3705], ["N", 0.6667, 0.6667, 0.3705], ["N", 0.8333, 1.0, 0.3705], ["N", 0.6667, 0.1667, 0.3705], ["N", 0.8333, 0.5, 0.3705], ["N", 0.0, 0.8333, 0.3705], ["N", 1.0, 0.3333, 0.3705], ["H", 0.3333, 1.0, 0.3483], ["H", 0.1667, 0.1667, 0.3483], ["H", 0.3333, 0.5, 0.3483], ["H", 0.5, 0.8333, 0.3483], ["H", 0.6667, 0.6667, 0.3483], ["H", 0.6667, 0.1667, 0.3483], ["H", 0.8333, 0.5, 0.3483], ["H", 0.0, 0.8333, 0.3483], ["H", 1.0, 0.3333, 0.3483], ["Ga", 0.9984, 0.5077, 0.9974], ["Ga", 0.1657, 0.8395, 0.9999], ["Ga", 0.0007, 0.0026, 0.9982], ["Ga", 0.1631, 0.3362, 0.9996], ["Ga", 0.3322, 0.6693, 0.0014], ["Ga", 0.3307, 0.172, 0.9992], ["Ga", 0.4975, 0.5, 0.0024], ["Ga", 0.66, 0.8307, 0.9978], ["Ga", 0.4956, 0.0009, 0.001], ["Ga", 0.6709, 0.3343, 0.9983], ["Ga", 0.8311, 0.6655, 0.0007], ["Ga", 0.8307, 0.17, 0.0064], ["N", 0.1659, 0.6716, 0.0142], ["N", 0.3315, 0.006, 0.0137], ["N", 0.1635, 0.1688, 0.0141], ["N", 0.3315, 0.5027, 0.0148], ["N", 0.5011, 0.8365, 0.014], ["N", 0.5015, 0.3331, 0.0132], ["N", 0.6646, 0.6704, 0.0139], ["N", 0.8294, 0.999, 0.0114], ["N", 0.6628, 0.1656, 0.0152], ["N", 0.8316, 0.5004, 0.0145], ["N", 0.9968, 0.8346, 0.0134], ["N", 0.9972, 0.3387, 0.0132], ["Ga", 0.1662, 0.6672, 0.0563], ["Ga", 0.3327, 0.0009, 0.0564], ["Ga", 0.1666, 0.1669, 0.0562], ["Ga", 0.333, 0.5004, 0.0569], ["Ga", 0.5005, 0.8336, 0.0565], ["Ga", 0.5005, 0.3325, 0.0561], ["Ga", 0.6668, 0.6674, 0.0566], ["Ga", 0.8331, 0.998, 0.0563], ["Ga", 0.6649, 0.167, 0.0576], ["Ga", 0.8334, 0.4997, 0.0563], ["Ga", 0.9998, 0.8333, 0.0561], ["Ga", 0.0018, 0.3364, 0.0567], ["N", 0.0, 0.5, 0.0704], ["N", 0.1667, 0.8333, 0.0704], ["N", 0.0, 0.0, 0.0704], ["N", 0.1667, 0.3333, 0.0704], ["N", 0.3333, 0.6667, 0.0704], ["N", 0.3333, 0.1667, 0.0704], ["N", 0.5, 0.5, 0.0704], ["N", 0.6667, 0.8333, 0.0704], ["N", 0.5, 0.0, 0.0704], ["N", 0.6667, 0.3333, 0.0704], ["N", 0.8333, 0.6667, 0.0704], ["N", 0.8333, 0.1667, 0.0704], ["Ga", 0.0, 0.5, 0.113], ["Ga", 0.1667, 0.8333, 0.113], ["Ga", 0.0, 0.0, 0.113], ["Ga", 0.1667, 0.3333, 0.113], ["Ga", 0.3333, 0.6667, 0.113], ["Ga", 0.3333, 0.1667, 0.113], ["Ga", 0.5, 0.5, 0.113], ["Ga", 0.6667, 0.8333, 0.113], ["Ga", 0.5, 0.0, 0.113], ["Ga", 0.6667, 0.3333, 0.113], ["Ga", 0.8333, 0.6667, 0.113], ["Ga", 0.8333, 0.1667, 0.113], ["N", 0.1667, 0.6667, 0.1269], ["N", 0.3333, 1.0, 0.1269], ["N", 0.1667, 0.1667, 0.1269], ["N", 0.3333, 0.5, 0.1269], ["N", 0.5, 0.8333, 0.1269], ["N", 0.5, 0.3333, 0.1269], ["N", 0.6667, 0.6667, 0.1269], ["N", 0.8333, 1.0, 0.1269], ["N", 0.6667, 0.1667, 0.1269], ["N", 0.8333, 0.5, 0.1269], ["N", 0.0, 0.8333, 0.1269], ["N", 1.0, 0.3333, 0.1269], ["Ga", 0.1667, 0.6667, 0.1695], ["Ga", 0.3333, 1.0, 0.1695], ["Ga", 0.1667, 0.1667, 0.1695], ["Ga", 0.3333, 0.5, 0.1695], ["Ga", 0.5, 0.8333, 0.1695], ["Ga", 0.5, 0.3333, 0.1695], ["Ga", 0.6667, 0.6667, 0.1695], ["Ga", 0.8333, 1.0, 0.1695], ["Ga", 0.6667, 0.1667, 0.1695], ["Ga", 0.8333, 0.5, 0.1695], ["Ga", 0.0, 0.8333, 0.1695], ["Ga", 1.0, 0.3333, 0.1695], ["N", 0.0, 0.5, 0.1834], ["N", 0.1667, 0.8333, 0.1834], ["N", 0.0, 0.0, 0.1834], ["N", 0.1667, 0.3333, 0.1834], ["N", 0.3333, 0.6667, 0.1834], ["N", 0.3333, 0.1667, 0.1834], ["N", 0.5, 0.5, 0.1834], ["N", 0.6667, 0.8333, 0.1834], ["N", 0.5, 0.0, 0.1834], ["N", 0.6667, 0.3333, 0.1834], ["N", 0.8333, 0.6667, 0.1834], ["N", 0.8333, 0.1667, 0.1834], ["Ga", 0.0, 0.5, 0.226], ["Ga", 0.1667, 0.8333, 0.226], ["Ga", 0.0, 0.0, 0.226], ["Ga", 0.1667, 0.3333, 0.226], ["Ga", 0.3333, 0.6667, 0.226], ["Ga", 0.3333, 0.1667, 0.226], ["Ga", 0.5, 0.5, 0.226], ["Ga", 0.6667, 0.8333, 0.226], ["Ga", 0.5, 0.0, 0.226], ["Ga", 0.6667, 0.3333, 0.226], ["Ga", 0.8333, 0.6667, 0.226], ["Ga", 0.8333, 0.1667, 0.226], ["N", 0.1667, 0.6667, 0.2399], ["N", 0.3333, 1.0, 0.2399], ["N", 0.1667, 0.1667, 0.2399], ["N", 0.3333, 0.5, 0.2399], ["N", 0.5, 0.8333, 0.2399], ["N", 0.5, 0.3333, 0.2399], ["N", 0.6667, 0.6667, 0.2399], ["N", 0.8333, 1.0, 0.2399], ["N", 0.6667, 0.1667, 0.2399], ["N", 0.8333, 0.5, 0.2399], ["N", 0.0, 0.8333, 0.2399], ["N", 1.0, 0.3333, 0.2399], ["H", 0.3333, 1.0, 0.2621], ["H", 0.1667, 0.1667, 0.2621], ["H", 0.3333, 0.5, 0.2621], ["H", 0.5, 0.8333, 0.2621], ["H", 0.6667, 0.6667, 0.2621], ["H", 0.6667, 0.1667, 0.2621], ["H", 0.8333, 0.5, 0.2621], ["H", 0.0, 0.8333, 0.2621], ["H", 1.0, 0.3333, 0.2621], ["O", 0.5209, 0.559, 0.8025], ["O", 0.5805, 0.2553, 0.8079], ["N", 0.6766, 0.3512, 0.6537], ["O", 0.333, 0.7067, 0.9619], ["Al", 0.1773, 0.6967, 0.9476], ["O", 0.1088, 0.9213, 0.7512], ["O", 0.1846, 0.8592, 0.9587], ["N", 0.5081, 0.7735, 0.8912], ["N", 0.37, 0.3867, 0.7041], ["O", 0.9402, 0.9025, 0.796], ["O", 0.8534, 0.1839, 0.8677], ["Hf", 0.2702, 0.0867, 0.7733], ["Al", 0.9471, 0.3659, 0.8746], ["O", 0.8695, 0.4366, 0.8974], ["Al", 0.8167, 0.1641, 0.7345], ["N", 0.1534, 0.8229, 0.6536], ["Al", 0.5941, 0.1648, 0.9382], ["Hf", 0.0234, 0.0236, 0.7277], ["O", 0.2934, 0.8557, 0.756], ["Al", 0.106, 0.5672, 0.8204], ["O", 0.6627, 0.0237, 0.7061], ["Al", 0.8396, 0.5167, 0.6636], ["N", 0.59, 0.0421, 0.9095], ["O", 0.9204, 0.1247, 0.8105], ["Al", 0.8252, 0.5193, 0.8463], ["O", 0.3512, 0.5135, 0.7536], ["O", 0.1999, 0.6819, 0.8522], ["O", 0.1738, 0.4885, 0.6951], ["O", 0.0137, 0.8355, 0.9103], ["N", 0.0923, 0.7003, 0.7957], ["N", 0.1474, 0.186, 0.7587], ["O", 0.6631, 0.8679, 0.7981], ["O", 0.01, 0.0175, 0.647], ["O", 0.3604, 0.7313, 0.8049], ["O", 0.7888, 0.638, 0.9613], ["O", 0.2874, 0.9811, 0.8978], ["N", 0.5239, 0.7262, 0.6854], ["Al", 0.4655, 0.0961, 0.8861], ["Hf", 0.8344, 0.7698, 0.8875], ["Hf", 0.8316, 0.4943, 0.9367], ["N", 0.6778, 0.5919, 0.9088], ["Hf", 0.1742, 0.3473, 0.7326], ["O", 0.5245, 0.0301, 0.8532], ["O", 0.3433, 0.8532, 0.6979], ["Al", 0.4597, 0.1107, 0.8291], ["N", 0.8138, 0.922, 0.8667], ["O", 0.8156, 0.5915, 0.8112], ["O", 0.663, 0.1334, 0.7551], ["Hf", 0.4912, 0.3939, 0.8237], ["Hf", 0.1348, 0.7918, 0.8819], ["O", 0.1609, 0.3277, 0.651], ["O", 0.316, 0.1903, 0.9577], ["O", 0.5273, 0.2434, 0.9117], ["O", 0.4986, 0.1579, 0.6966], ["Hf", 0.4964, 0.7071, 0.7835], ["Hf", 0.1321, 0.2628, 0.8048], ["Al", 0.9329, 0.0952, 0.8504], ["Al", 0.0011, 0.3231, 0.676], ["Al", 0.3248, 0.356, 0.9474], ["Al", 0.2197, 0.1, 0.8639], ["Hf", 0.1298, 0.651, 0.6839], ["N", 0.0104, 0.553, 0.9577], ["O", 0.9437, 0.4554, 0.841], ["O", 0.521, 0.8345, 0.7463], ["Al", 0.2855, 0.8287, 0.795], ["N", 0.8512, 0.3092, 0.7042], ["N", 0.3277, 0.1828, 0.6526], ["O", 0.4886, 0.4941, 0.9612], ["Al", 0.4516, 0.8304, 0.6706], ["O", 0.8502, 0.1942, 0.6513], ["N", 0.9275, 0.6947, 0.8608], ["O", 0.3126, 0.6754, 0.651], ["N", 0.4118, 0.1964, 0.8583], ["Al", 0.2177, 0.3165, 0.8806], ["Al", 0.9362, 0.434, 0.7361], ["Al", 0.7861, 0.5374, 0.7758], ["O", 0.6464, 0.6802, 0.7433], ["O", 0.3191, 0.2583, 0.8012], ["Hf", 0.65, 0.971, 0.8745], ["O", 0.1353, 0.9278, 0.8506], ["Hf", 0.4746, 0.9834, 0.735], ["O", 0.8384, 0.0163, 0.7482], ["O", 0.1801, 0.3529, 0.9609], ["N", 0.9968, 0.4979, 0.6545], ["O", 0.0775, 0.61, 0.7301], ["Hf", 0.502, 0.3402, 0.6776], ["O", 0.9319, 0.6455, 0.6926], ["N", 0.242, 0.7179, 0.9101], ["O", 0.626, 0.7911, 0.9551], ["O", 0.4843, 0.4824, 0.6493], ["O", 0.6039, 0.4204, 0.7675], ["N", 0.8524, 0.8404, 0.7043], ["Hf", 0.3117, 0.0059, 0.6739], ["Hf", 0.1613, 0.014, 0.9344], ["Hf", 0.9964, 0.7951, 0.8193], ["N", 0.7066, 0.3189, 0.9589], ["Hf", 0.5045, 0.481, 0.74], ["O", 0.5053, 0.0102, 0.9608], ["Al", 0.6239, 0.2612, 0.7703], ["O", 0.8135, 0.4021, 0.7642], ["N", 0.1479, 0.0081, 0.6942], ["Al", 0.6413, 0.6369, 0.9455], ["Hf", 0.6656, 0.8399, 0.7167], ["O", 0.889, 0.6672, 0.7508], ["N", 0.5106, 0.9972, 0.6518], ["O", 0.1325, 0.4195, 0.8815], ["O", 0.3508, 0.4043, 0.9104], ["Al", 0.833, 0.9741, 0.7883], ["Al", 0.1492, 0.163, 0.6697], ["Hf", 0.5214, 0.404, 0.8904], ["Hf", 0.3632, 0.5292, 0.6754], ["N", 0.0514, 0.1969, 0.7], ["Al", 0.0882, 0.7458, 0.7548], ["O", 0.9909, 0.3176, 0.7496], ["O", 0.3913, 0.4322, 0.8584], ["Hf", 0.4866, 0.8428, 0.9322], ["O", 0.8337, 0.6627, 0.6462], ["N", 0.1268, 0.1925, 0.8482], ["O", 0.6488, 0.4491, 0.8548], ["O", 0.6556, 0.4996, 0.7063], ["N", 0.3142, 0.9951, 0.8064], ["O", 0.1517, 0.4442, 0.8093], ["Al", 0.8051, 0.6628, 0.7179], ["O", 0.014, 0.0005, 0.9588], ["Hf", 0.9799, 0.8461, 0.67], ["Hf", 0.6833, 0.1781, 0.6753], ["Hf", 0.303, 0.6294, 0.8811], ["O", 0.4481, 0.1513, 0.7523], ["O", 0.1784, 0.1459, 0.8998]]}, "structure_after_r2scan": {"lattice_angstrom": [[9.567, 5.524, 0.0], [-9.567, 5.524, 0.0], [0.0, 0.0, 45.966]], "sites_fractional": [["Ga", 0.004, 0.4976, 0.613], ["Ga", 0.1669, 0.8286, 0.6126], ["Ga", 0.0041, 0.0023, 0.6076], ["Ga", 0.1665, 0.3303, 0.6107], ["Ga", 0.3281, 0.6649, 0.6102], ["Ga", 0.3351, 0.1676, 0.6119], ["Ga", 0.4997, 0.4949, 0.6095], ["Ga", 0.6661, 0.8324, 0.6034], ["Ga", 0.5037, 0.0005, 0.6121], ["Ga", 0.6695, 0.3333, 0.612], ["Ga", 0.8352, 0.664, 0.6069], ["Ga", 0.8374, 0.1704, 0.6114], ["N", 0.165, 0.6644, 0.5963], ["N", 0.3342, 0.9983, 0.5976], ["N", 0.1705, 0.1686, 0.5955], ["N", 0.3337, 0.5, 0.5972], ["N", 0.4977, 0.8297, 0.5963], ["N", 0.5031, 0.3317, 0.5962], ["N", 0.6654, 0.6645, 0.5959], ["N", 0.8335, 0.0009, 0.5965], ["N", 0.6697, 0.1669, 0.5969], ["N", 0.8365, 0.4965, 0.596], ["N", 0.0027, 0.8338, 0.5957], ["N", 0.0029, 0.3329, 0.5965], ["Ga", 0.1652, 0.6662, 0.5543], ["Ga", 0.333, 0.9998, 0.5551], ["Ga", 0.1687, 0.1682, 0.5537], ["Ga", 0.3327, 0.4998, 0.5543], ["Ga", 0.4975, 0.8332, 0.5533], ["Ga", 0.5005, 0.3319, 0.5542], ["Ga", 0.6661, 0.6648, 0.5528], ["Ga", 0.8349, 0.0025, 0.5532], ["Ga", 0.6669, 0.1671, 0.5547], ["Ga", 0.8339, 0.4977, 0.5541], ["Ga", 0.0019, 0.8337, 0.5536], ["Ga", 0.0006, 0.3342, 0.5544], ["N", 0.0, 0.5, 0.54], ["N", 0.1667, 0.8333, 0.54], ["N", 0.0, 0.0, 0.54], ["N", 0.1667, 0.3333, 0.54], ["N", 0.3333, 0.6667, 0.54], ["N", 0.3333, 0.1667, 0.54], ["N", 0.5, 0.5, 0.54], ["N", 0.6667, 0.8333, 0.54], ["N", 0.5, 0.0, 0.54], ["N", 0.6667, 0.3333, 0.54], ["N", 0.8333, 0.6667, 0.54], ["N", 0.8333, 0.1667, 0.54], ["Ga", 0.0, 0.5, 0.4974], ["Ga", 0.1667, 0.8333, 0.4974], ["Ga", 0.0, 0.0, 0.4974], ["Ga", 0.1667, 0.3333, 0.4974], ["Ga", 0.3333, 0.6667, 0.4974], ["Ga", 0.3333, 0.1667, 0.4974], ["Ga", 0.5, 0.5, 0.4974], ["Ga", 0.6667, 0.8333, 0.4974], ["Ga", 0.5, 0.0, 0.4974], ["Ga", 0.6667, 0.3333, 0.4974], ["Ga", 0.8333, 0.6667, 0.4974], ["Ga", 0.8333, 0.1667, 0.4974], ["N", 0.1667, 0.6667, 0.4835], ["N", 0.3333, 1.0, 0.4835], ["N", 0.1667, 0.1667, 0.4835], ["N", 0.3333, 0.5, 0.4835], ["N", 0.5, 0.8333, 0.4835], ["N", 0.5, 0.3333, 0.4835], ["N", 0.6667, 0.6667, 0.4835], ["N", 0.8333, 1.0, 0.4835], ["N", 0.6667, 0.1667, 0.4835], ["N", 0.8333, 0.5, 0.4835], ["N", 0.0, 0.8333, 0.4835], ["N", 1.0, 0.3333, 0.4835], ["Ga", 0.1667, 0.6667, 0.4409], ["Ga", 0.3333, 1.0, 0.4409], ["Ga", 0.1667, 0.1667, 0.4409], ["Ga", 0.3333, 0.5, 0.4409], ["Ga", 0.5, 0.8333, 0.4409], ["Ga", 0.5, 0.3333, 0.4409], ["Ga", 0.6667, 0.6667, 0.4409], ["Ga", 0.8333, 1.0, 0.4409], ["Ga", 0.6667, 0.1667, 0.4409], ["Ga", 0.8333, 0.5, 0.4409], ["Ga", 0.0, 0.8333, 0.4409], ["Ga", 1.0, 0.3333, 0.4409], ["N", 0.0, 0.5, 0.427], ["N", 0.1667, 0.8333, 0.427], ["N", 0.0, 0.0, 0.427], ["N", 0.1667, 0.3333, 0.427], ["N", 0.3333, 0.6667, 0.427], ["N", 0.3333, 0.1667, 0.427], ["N", 0.5, 0.5, 0.427], ["N", 0.6667, 0.8333, 0.427], ["N", 0.5, 0.0, 0.427], ["N", 0.6667, 0.3333, 0.427], ["N", 0.8333, 0.6667, 0.427], ["N", 0.8333, 0.1667, 0.427], ["Ga", 0.0, 0.5, 0.3844], ["Ga", 0.1667, 0.8333, 0.3844], ["Ga", 0.0, 0.0, 0.3844], ["Ga", 0.1667, 0.3333, 0.3844], ["Ga", 0.3333, 0.6667, 0.3844], ["Ga", 0.3333, 0.1667, 0.3844], ["Ga", 0.5, 0.5, 0.3844], ["Ga", 0.6667, 0.8333, 0.3844], ["Ga", 0.5, 0.0, 0.3844], ["Ga", 0.6667, 0.3333, 0.3844], ["Ga", 0.8333, 0.6667, 0.3844], ["Ga", 0.8333, 0.1667, 0.3844], ["N", 0.1667, 0.6667, 0.3705], ["N", 0.3333, 1.0, 0.3705], ["N", 0.1667, 0.1667, 0.3705], ["N", 0.3333, 0.5, 0.3705], ["N", 0.5, 0.8333, 0.3705], ["N", 0.5, 0.3333, 0.3705], ["N", 0.6667, 0.6667, 0.3705], ["N", 0.8333, 1.0, 0.3705], ["N", 0.6667, 0.1667, 0.3705], ["N", 0.8333, 0.5, 0.3705], ["N", 0.0, 0.8333, 0.3705], ["N", 1.0, 0.3333, 0.3705], ["H", 0.3333, 1.0, 0.3483], ["H", 0.1667, 0.1667, 0.3483], ["H", 0.3333, 0.5, 0.3483], ["H", 0.5, 0.8333, 0.3483], ["H", 0.6667, 0.6667, 0.3483], ["H", 0.6667, 0.1667, 0.3483], ["H", 0.8333, 0.5, 0.3483], ["H", 0.0, 0.8333, 0.3483], ["H", 1.0, 0.3333, 0.3483], ["Ga", 0.9995, 0.5075, 0.9979], ["Ga", 0.1665, 0.8373, 0.0], ["Ga", 0.0019, 0.0017, 0.9982], ["Ga", 0.1649, 0.3352, 0.9996], ["Ga", 0.3335, 0.6688, 0.002], ["Ga", 0.3313, 0.1699, 0.9993], ["Ga", 0.4983, 0.4987, 0.0023], ["Ga", 0.66, 0.8283, 0.9976], ["Ga", 0.4971, 0.9997, 0.0009], ["Ga", 0.6722, 0.3329, 0.9983], ["Ga", 0.8315, 0.6642, 0.0008], ["Ga", 0.8307, 0.1699, 0.0053], ["N", 0.1673, 0.6711, 0.0147], ["N", 0.3326, 0.0045, 0.0138], ["N", 0.1645, 0.1676, 0.0142], ["N", 0.3328, 0.5018, 0.0149], ["N", 0.5027, 0.8359, 0.0143], ["N", 0.5023, 0.332, 0.0133], ["N", 0.6651, 0.6688, 0.0141], ["N", 0.8301, 0.9986, 0.0112], ["N", 0.6633, 0.1646, 0.0154], ["N", 0.8321, 0.4995, 0.0148], ["N", 0.9978, 0.8335, 0.0135], ["N", 0.9984, 0.3375, 0.0132], ["Ga", 0.1662, 0.6673, 0.0564], ["Ga", 0.3329, 0.0008, 0.0562], ["Ga", 0.1667, 0.1668, 0.0561], ["Ga", 0.3332, 0.5003, 0.0568], ["Ga", 0.5009, 0.8338, 0.0564], ["Ga", 0.5006, 0.3324, 0.0559], ["Ga", 0.6667, 0.6673, 0.0564], ["Ga", 0.8328, 0.9981, 0.0559], ["Ga", 0.6651, 0.1668, 0.0573], ["Ga", 0.8333, 0.4997, 0.0563], ["Ga", 0.9999, 0.8331, 0.056], ["Ga", 0.0015, 0.336, 0.0564], ["N", 0.0, 0.5, 0.0704], ["N", 0.1667, 0.8333, 0.0704], ["N", 0.0, 0.0, 0.0704], ["N", 0.1667, 0.3333, 0.0704], ["N", 0.3333, 0.6667, 0.0704], ["N", 0.3333, 0.1667, 0.0704], ["N", 0.5, 0.5, 0.0704], ["N", 0.6667, 0.8333, 0.0704], ["N", 0.5, 0.0, 0.0704], ["N", 0.6667, 0.3333, 0.0704], ["N", 0.8333, 0.6667, 0.0704], ["N", 0.8333, 0.1667, 0.0704], ["Ga", 0.0, 0.5, 0.113], ["Ga", 0.1667, 0.8333, 0.113], ["Ga", 0.0, 0.0, 0.113], ["Ga", 0.1667, 0.3333, 0.113], ["Ga", 0.3333, 0.6667, 0.113], ["Ga", 0.3333, 0.1667, 0.113], ["Ga", 0.5, 0.5, 0.113], ["Ga", 0.6667, 0.8333, 0.113], ["Ga", 0.5, 0.0, 0.113], ["Ga", 0.6667, 0.3333, 0.113], ["Ga", 0.8333, 0.6667, 0.113], ["Ga", 0.8333, 0.1667, 0.113], ["N", 0.1667, 0.6667, 0.1269], ["N", 0.3333, 1.0, 0.1269], ["N", 0.1667, 0.1667, 0.1269], ["N", 0.3333, 0.5, 0.1269], ["N", 0.5, 0.8333, 0.1269], ["N", 0.5, 0.3333, 0.1269], ["N", 0.6667, 0.6667, 0.1269], ["N", 0.8333, 1.0, 0.1269], ["N", 0.6667, 0.1667, 0.1269], ["N", 0.8333, 0.5, 0.1269], ["N", 0.0, 0.8333, 0.1269], ["N", 1.0, 0.3333, 0.1269], ["Ga", 0.1667, 0.6667, 0.1695], ["Ga", 0.3333, 1.0, 0.1695], ["Ga", 0.1667, 0.1667, 0.1695], ["Ga", 0.3333, 0.5, 0.1695], ["Ga", 0.5, 0.8333, 0.1695], ["Ga", 0.5, 0.3333, 0.1695], ["Ga", 0.6667, 0.6667, 0.1695], ["Ga", 0.8333, 1.0, 0.1695], ["Ga", 0.6667, 0.1667, 0.1695], ["Ga", 0.8333, 0.5, 0.1695], ["Ga", 0.0, 0.8333, 0.1695], ["Ga", 1.0, 0.3333, 0.1695], ["N", 0.0, 0.5, 0.1834], ["N", 0.1667, 0.8333, 0.1834], ["N", 0.0, 0.0, 0.1834], ["N", 0.1667, 0.3333, 0.1834], ["N", 0.3333, 0.6667, 0.1834], ["N", 0.3333, 0.1667, 0.1834], ["N", 0.5, 0.5, 0.1834], ["N", 0.6667, 0.8333, 0.1834], ["N", 0.5, 0.0, 0.1834], ["N", 0.6667, 0.3333, 0.1834], ["N", 0.8333, 0.6667, 0.1834], ["N", 0.8333, 0.1667, 0.1834], ["Ga", 0.0, 0.5, 0.226], ["Ga", 0.1667, 0.8333, 0.226], ["Ga", 0.0, 0.0, 0.226], ["Ga", 0.1667, 0.3333, 0.226], ["Ga", 0.3333, 0.6667, 0.226], ["Ga", 0.3333, 0.1667, 0.226], ["Ga", 0.5, 0.5, 0.226], ["Ga", 0.6667, 0.8333, 0.226], ["Ga", 0.5, 0.0, 0.226], ["Ga", 0.6667, 0.3333, 0.226], ["Ga", 0.8333, 0.6667, 0.226], ["Ga", 0.8333, 0.1667, 0.226], ["N", 0.1667, 0.6667, 0.2399], ["N", 0.3333, 1.0, 0.2399], ["N", 0.1667, 0.1667, 0.2399], ["N", 0.3333, 0.5, 0.2399], ["N", 0.5, 0.8333, 0.2399], ["N", 0.5, 0.3333, 0.2399], ["N", 0.6667, 0.6667, 0.2399], ["N", 0.8333, 1.0, 0.2399], ["N", 0.6667, 0.1667, 0.2399], ["N", 0.8333, 0.5, 0.2399], ["N", 0.0, 0.8333, 0.2399], ["N", 1.0, 0.3333, 0.2399], ["H", 0.3333, 1.0, 0.2621], ["H", 0.1667, 0.1667, 0.2621], ["H", 0.3333, 0.5, 0.2621], ["H", 0.5, 0.8333, 0.2621], ["H", 0.6667, 0.6667, 0.2621], ["H", 0.6667, 0.1667, 0.2621], ["H", 0.8333, 0.5, 0.2621], ["H", 0.0, 0.8333, 0.2621], ["H", 1.0, 0.3333, 0.2621], ["O", 0.5236, 0.5453, 0.8034], ["O", 0.576, 0.2335, 0.8084], ["N", 0.6821, 0.3458, 0.6539], ["O", 0.3347, 0.7038, 0.963], ["Al", 0.1806, 0.6934, 0.948], ["O", 0.1135, 0.9069, 0.751], ["O", 0.19, 0.857, 0.9594], ["N", 0.5116, 0.7656, 0.8921], ["N", 0.3756, 0.3805, 0.7044], ["O", 0.9615, 0.906, 0.7971], ["O", 0.8567, 0.1763, 0.8687], ["Hf", 0.2712, 0.0717, 0.7739], ["Al", 0.9501, 0.358, 0.8752], ["O", 0.8802, 0.4307, 0.8993], ["Al", 0.8231, 0.1536, 0.7352], ["N", 0.1582, 0.8159, 0.6541], ["Al", 0.6015, 0.16, 0.9381], ["Hf", 0.0289, 0.0131, 0.7282], ["O", 0.2994, 0.8418, 0.7567], ["Al", 0.1029, 0.5516, 0.8214], ["O", 0.6667, 0.0137, 0.7067], ["Al", 0.8444, 0.5119, 0.6633], ["N", 0.5953, 0.0361, 0.9097], ["O", 0.9247, 0.118, 0.8112], ["Al", 0.8291, 0.5149, 0.8454], ["O", 0.3553, 0.5002, 0.7548], ["O", 0.1972, 0.6712, 0.8529], ["O", 0.1757, 0.478, 0.695], ["O", 0.0138, 0.8239, 0.9115], ["N", 0.0973, 0.682, 0.7955], ["N", 0.1547, 0.1752, 0.7584], ["O", 0.6773, 0.8533, 0.7995], ["O", 0.012, 0.0092, 0.6475], ["O", 0.3797, 0.7324, 0.8069], ["O", 0.7873, 0.6321, 0.9619], ["O", 0.2925, 0.9722, 0.9], ["N", 0.527, 0.7185, 0.6864], ["Al", 0.4685, 0.0873, 0.8867], ["Hf", 0.8383, 0.7611, 0.8871], ["Hf", 0.8345, 0.4909, 0.9368], ["N", 0.6821, 0.5824, 0.9091], ["Hf", 0.1801, 0.3375, 0.7331], ["O", 0.5201, 0.0132, 0.8536], ["O", 0.3494, 0.8467, 0.6984], ["Al", 0.4519, 0.0905, 0.8296], ["N", 0.8194, 0.9162, 0.8679], ["O", 0.8256, 0.5904, 0.8111], ["O", 0.6694, 0.1221, 0.7559], ["Hf", 0.4945, 0.3771, 0.8234], ["Hf", 0.1375, 0.784, 0.8832], ["O", 0.162, 0.3192, 0.6513], ["O", 0.3188, 0.1853, 0.9582], ["O", 0.533, 0.2371, 0.9121], ["O", 0.5038, 0.1552, 0.6965], ["Hf", 0.5073, 0.6982, 0.7847], ["Hf", 0.1355, 0.2535, 0.8053], ["Al", 0.9363, 0.0884, 0.8512], ["Al", 0.0067, 0.3125, 0.6767], ["Al", 0.3281, 0.3501, 0.9471], ["Al", 0.2225, 0.0949, 0.8642], ["Hf", 0.1336, 0.6413, 0.684], ["N", 0.0118, 0.5546, 0.9588], ["O", 0.9415, 0.4432, 0.8417], ["O", 0.5296, 0.8254, 0.7477], ["Al", 0.2896, 0.8122, 0.7954], ["N", 0.8565, 0.2979, 0.7052], ["N", 0.3293, 0.1757, 0.6531], ["O", 0.4904, 0.4892, 0.9615], ["Al", 0.4568, 0.8239, 0.671], ["O", 0.8534, 0.1876, 0.6516], ["N", 0.934, 0.6875, 0.8609], ["O", 0.3176, 0.6692, 0.6515], ["N", 0.4141, 0.1841, 0.8588], ["Al", 0.2235, 0.3116, 0.8804], ["Al", 0.9406, 0.4224, 0.737], ["Al", 0.7913, 0.5272, 0.7764], ["O", 0.6493, 0.6687, 0.744], ["O", 0.3191, 0.2418, 0.8021], ["Hf", 0.652, 0.9621, 0.8745], ["O", 0.137, 0.9213, 0.8533], ["Hf", 0.4799, 0.9701, 0.7359], ["O", 0.8453, 0.0075, 0.7492], ["O", 0.1846, 0.3484, 0.9611], ["N", 0.0002, 0.4916, 0.6544], ["O", 0.0812, 0.5983, 0.7301], ["Hf", 0.5072, 0.3341, 0.6777], ["O", 0.9357, 0.6369, 0.6927], ["N", 0.2502, 0.7122, 0.9108], ["O", 0.6251, 0.7839, 0.9559], ["O", 0.4875, 0.4765, 0.6495], ["O", 0.6081, 0.4077, 0.7689], ["N", 0.8571, 0.8298, 0.7052], ["Hf", 0.3152, 0.9993, 0.6746], ["Hf", 0.1648, 0.0082, 0.9342], ["Hf", 0.0174, 0.7945, 0.8195], ["N", 0.7134, 0.3146, 0.9595], ["Hf", 0.5088, 0.4694, 0.741], ["O", 0.5131, 0.0079, 0.9613], ["Al", 0.6286, 0.2477, 0.7711], ["O", 0.8182, 0.3904, 0.7654], ["N", 0.1513, 0.998, 0.6945], ["Al", 0.642, 0.6316, 0.9451], ["Hf", 0.671, 0.8299, 0.7175], ["O", 0.8934, 0.6546, 0.7511], ["N", 0.5182, 0.9908, 0.6523], ["O", 0.1366, 0.4133, 0.8821], ["O", 0.356, 0.3992, 0.9103], ["Al", 0.844, 0.9664, 0.7891], ["Al", 0.1528, 0.1551, 0.6699], ["Hf", 0.5259, 0.3953, 0.89], ["Hf", 0.3674, 0.5222, 0.6759], ["N", 0.0552, 0.1866, 0.7004], ["Al", 0.0931, 0.7321, 0.7551], ["O", 0.997, 0.3077, 0.7507], ["O", 0.3962, 0.419, 0.8583], ["Hf", 0.4847, 0.8358, 0.9317], ["O", 0.8374, 0.6577, 0.6463], ["N", 0.1303, 0.1863, 0.8486], ["O", 0.6538, 0.4376, 0.8548], ["O", 0.6595, 0.489, 0.7072], ["N", 0.2986, 0.9711, 0.808], ["O", 0.1585, 0.4353, 0.8115], ["Al", 0.8098, 0.6518, 0.7184], ["O", 0.0194, 0.9978, 0.9592], ["Hf", 0.9838, 0.8388, 0.6706], ["Hf", 0.6888, 0.1716, 0.6763], ["Hf", 0.3063, 0.6219, 0.881], ["O", 0.4513, 0.1345, 0.7537], ["O", 0.1835, 0.1412, 0.9002]]}, "definitions": "The barrier for holes is the channel's valence edge less the insulator's, and that for electrons is the insulator's conduction edge less the channel's. By our own rule, the glass's valence edge passes over one filled level for every 20 anions, which in oxides usually puts it 0.2 to 0.7 eV under the highest, and with nitrogen can put it further. Its conduction edge passes over up to as many empty levels that are spread over fewer than ten atoms.", "run_times": ["r²SCAN and HSE06 on the channel's crystal (4 atoms): 11 s on 16 vCPUs (Intel Xeon).", "melt, quench and vibrations of the glass with PET-MAD, 6 runs (111 atoms): 2,237 to 5,123 s each on 4 vCPUs (AMD EPYC).", "r²SCAN relaxation of the glass in the DFT code, 6 runs (111 atoms): 168 to 415 s each on 16 vCPUs (AMD EPYC, Intel Xeon).", "levels of the glass in the DFT code, once with HSE06 and twice with dielectric-dependent PBE0, 6 runs (111 atoms): 306 to 1,129 s each on 16 vCPUs (AMD EPYC, Intel Xeon).", "melt and quench of the insulator on the channel with PET-MAD, 10 runs (297 atoms): 852 to 1,817 s each on 16 vCPUs (AMD EPYC, Intel Xeon).", "r²SCAN relaxation of the stack in the DFT code, 10 runs (387 atoms): 419 to 1,019 s each on 16 vCPUs (AMD EPYC, Intel Xeon)."]}